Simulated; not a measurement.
{"formula": "HfRuP", "space_group": "P-62m", "property": "surface energy and work function", "of": {"face": "(1 1 -2 1)", "terminations": ["2 P, with 2 Hf at 0.20 Å beneath it as cut", "RuP, with Hf at 0.42 Å beneath it as cut"]}, "method": {"name": "r²SCAN on a slab", "program": "dft", "known_error": "In our r²SCAN tests, work functions were 0.2 eV too low on average and up to 0.7 (37 faces of 16 crystals), and five elements' mean surface energies within 21% of measurement; compounds' are untested."}, "notes": ["The surface stress is rough: in our test on one face of a metal, it went from 0.8 to 1.9 N/m with the mesh and the thickness.", "The cut breaks 16.4 Hf–Ru (2.87 to 2.99 Å), 12.8 Hf–P (2.66 to 2.70 Å), 9.1 Ru–P (2.46 Å), 7.3 Hf–Hf (3.33 Å) and 3.6 Ru–Ru (2.73 Å) bonds per nm², for the two new faces together.", "The slab's two sides differ, so its energy and stress are their means, and any pair of numbers is in the order of the terminations.", "The slab is bare and stoichiometric. A learned potential (PET-OMat) chose its cut and starting positions, from which r²SCAN relaxed it, with its middle held. A reconstruction may have been missed, and no other thickness was tried.", "The values leave out spin–orbit coupling."], "caution": "The crystal's structure or ground state is in some doubt; see the notes after the results.", "values": {"mean_surface_energy_J_per_m2": 1.75, "work_function_eV": [3.92, 4.24], "mean_tensile_surface_stress_averaged_over_directions_N_per_m": 1.5, "outer_atoms_move_out_from_slab_middle_A": [{"P": 0.02}, {"P": 0.02, "Ru": -0.37}]}, "structure": {"cell": {"a": 6.396, "c": 3.781}, "sites": [["Hf", "3f", 0.4166, 0, 0], ["Ru", "3g", 0.7536, 0, 0.5], ["P", "1a", 0, 0, 0], ["P", "2d", "1/3", "2/3", 0.5]], "relaxed_in": "r²SCAN", "starting_structure": "a calculated one from the Materials Project", "slab": {"atoms": 45, "thickness_A": 12.2, "surface_cell": {"a": 7.43, "b": 7.43, "gamma": 96.4}}}, "ground_state": {"method": "r²SCAN", "program": "dft", "energy_above_hull_meV_per_atom": 14, "magnetic_order": "none"}, "notes_on_the_results": {"notes": ["The remaining notes are on the crystal's structure and ground state.", "The crystal lies 14 meV per atom above another structure of this formula, one built by analogy with a form of ZrRuP, in space group Pnma."]}, "run_times": {"this_property": ["The learned potential PET-OMat, first guess at the structure, which DFT may not use (9 atoms): 7 s on 4 vCPUs (Intel Xeon).", "The learned potential PET-OMat, screening and relaxations of candidate slabs, 3 runs (at most 112 atoms): from 30 s (1 face) to 5.5 min (11 faces) on 16 vCPUs (AMD EPYC), summing to 7.2 min.", "r²SCAN relaxation in a fixed cell, 4 runs (cell with vacuum): from 28 s (27 atoms, 36 k-points, 6 steps) to 2.4 min (54 atoms, 25 k-points, 6 steps) on 16 vCPUs (AMD EPYC), summing to 6.1 min.", "r²SCAN single point, 5 runs: from 32 s (27 atoms, 81 k-points, cell with vacuum) to 2.0 min (54 atoms, 64 k-points, cell with vacuum) on 16 vCPUs (AMD EPYC), summing to 5.7 min.", "r²SCAN single point, 3 runs (9 atoms): from 33 s (1,458 k-points) to 2.0 min (1,728 k-points) on 4 vCPUs (AMD EPYC), summing to 4.3 min.", "Together these used 5.4 vCPU-hours.", "These runs were for 4 cuts of its faces together."]}}